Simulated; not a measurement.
{"film": "densified amorphous SiO₂", "gas": "H₂", "method": "Plane-wave PAW DFT in VASP 6.6.1, at Γ, in fixed periodic cells with one neutral molecule or atom of the gas. The learned potential PET-MAD-S 1.6, with D3, proposed the sites and paths, and chose the optimiser's steps. Any structure here was then relaxed on r²SCAN+rVV10's own forces, with a cutoff of 400 eV and VASP's standard PAW datasets for most non-metals. Those settings also gave the vibrations, and leave multiple bonds such as N₂'s about 1% too long. Energies are single points at those structures, with more accurate datasets and a cutoff of 600 eV, in r²SCAN+rVV10, rev-vdW-DF2, PBE0-D3(BJ) and r²SCAN. The last lacks long-range dispersion, and any of them may prefer another site or path than the first's. Spin is assumed to be absent. Energies have no zero-point or thermal term, unless they say so.", "cells": "The film is modelled by 5 periodic cells, with no surface, which were chosen from 12 for a low energy and a wide gap. Each was built from chosen groups, with no dangling bond, by Wooten, Winer and Weaire's bond switching on our own rough springs, at a chosen 2.7 g/cm³, so its chemistry is assumed, and a deposited film has more defects. The learned potential PET-MAD-S 1.6 then relaxed each, with or without a brief anneal, and kept whichever of 40 or more local disturbances lowered it, and r²SCAN+rVV10 relaxed it to zero stress. This case tried 5 of them, with their atoms relaxed again in VASP.", "check_against_measurements": "This case has no verdict of its own. r²SCAN+rVV10's medians, with zero-point energy, were compared with measurements by marks that were set beforehand. Plain, melt-quenched amorphous SiO₂ passes, against silica glass. For He, Ne, H₂, O₂, Ar and N₂ the barriers to diffusion are off by 0.11 eV (14%) on average, and the permeabilities, at 200 to 1,000 °C, by a factor of 5. With Kr too, the permeabilities' activation energies are off by 0.16 eV (19%). Ar's barriers are too high, and O₂'s and N₂'s too low. SiO₂ of ordinary density that was built by bond switching is too open: its permeabilities are about 30 times too high, and their activation energies just miss their mark of 25%. A looser set of four barriers to diffusion, whose real films may differ from these cells, is off by 44%, and misses its mark of 35%. He's in amorphous ZrSiO₄ is within 1%, and water's is too low by under 10% in SiO₂ and by about a quarter in porous SiCOH, but H₂'s in hydrogenated carbon is six times too high. Against membranes that probably have pores or defects, with no mark, the activation energies of He and H₂ in SiC:H are six to eight times too high, and in the most methylated SiCOH, He's is about 20% too high and CO₂'s a third of the measured one. So a deposited film may pass a gas far more easily than these cells do.", "known_errors": "These are of the barrier to permeation in r²SCAN+rVV10, with percentages of the values' mean size. A case's cells scatter by 0.42 eV (37%) on average, as a standard deviation, so a median of five is itself rough. In cells of 22 films, nearly all of light elements, eight k-points or single points in a second code (our DFT code) each moved it by under 0.01 eV (under 1%) on average. Relaxing at the final settings moved it by 0.02 eV (1%), mostly through one cell that fell by a fifth. In the learned potential, eight copies of the cell with one molecule lowered it by 0.04 eV (3%) on average, and by up to 0.12 eV, in the 20 that converged. A harder search from another seed gave the same value, to 0.03 eV, in 24 of 28 cells, a lower one in two, a higher one in one, and no path in one. ", "film_alone": {"atoms_in_a_cell": {"Si": 40, "O": 80}, "density_g_per_cm3": 2.55, "median_gap_at_Γ_eV": {"r²SCAN+rVV10": 6.13, "rev-vdW-DF2": 5.42, "PBE0-D3(BJ)": 8.2, "r²SCAN": 6.24}}, "definitions": "A cell's path is the lowest that was found on which the gas can go on without end, in any one direction, through the periodic film. A window is a narrow place between two voids, and a top is a maximum of the energy along a path. The barrier to permeation is the highest top's energy minus the free gas's, and is negative where the whole path lies below that. The barrier to diffusion is that top's energy minus the cell's lowest site's, for a gas that has come to equilibrium among the sites. The gas has to stay whole, with no new covalent bond, though it may bind to a metal's ion, and H₂O, NH₃, HF and H₂ to any cation. Nothing here includes pinholes, cracks, grain boundaries, pores wider than a cell or transport after a reaction, any of which can carry far more in a real film. The potential searched the windows, dropping any hop in which the gas reacts, and it alone shows that a path joins up. DFT converged those of its tops that could be the highest, and their rivals, and then relaxed to both sides of the highest. A ring is a loop of the film's bonds at that top. The gas is followed in straight lines from the top to the minima on both sides, and may cross the smallest ring well before or after the top, which counts only if that ring is still whole. A larger ring is also named if one was found around the gas at the top. A top's lowest vibration is taken for the one along the path, and is left out. The gas's vibrations are harmonic, with the film held. One whose force constant is negative or under 0.05 eV/Å² is listed as soft, and is raised to that wherever it's used. The film's strain energy is that of its atoms as they stand, with the gas taken away, minus the relaxed film's. Two of the film's atoms count as bonded up to 0.33 Å beyond their covalent radii's sum, but not a metal to a metal, Si or Ge, nor two cations that only share an edge. A bond is listed as broken or made only if their distance also changes by more than 0.5 Å.", "cells_with_a_value": 5, "median_barrier_to_permeation_eV": {"r²SCAN+rVV10": 0.69, "rev-vdW-DF2": 0.78, "PBE0-D3(BJ)": 0.68, "r²SCAN": 0.8}, "methods_with_dispersion_agree_on_that": {"on_the_sign": true, "spread_eV": 0.1, "as_a_percent_of_r²SCAN+rVV10's": 14}, "median_barrier_to_diffusion_eV": {"r²SCAN+rVV10": 0.79, "rev-vdW-DF2": 0.85, "PBE0-D3(BJ)": 0.79, "r²SCAN": 0.79}, "r²SCAN+rVV10's_medians_with_the_gas's_zero-point_energy_eV": {"permeation": 0.84, "diffusion": 0.86}, "rough_permeability": {"about": "By transition-state theory at each cell's highest top alone: (kT/h) × (q_top/q_gas) × exp(−E/kT) × L²/(3V) ÷ RT. E is the barrier to permeation with no zero-point energy, L the path's repeat and V the cell's volume. q_top is the partition function of the gas's vibrations there, less the lowest, and q_gas the free ideal gas's in a unit volume, both from the bottoms of their wells. Every method takes r²SCAN+rVV10's vibrations. For a dilute gas, the flux through a film is this times the difference in pressure, divided by the thickness. It leaves out other paths and tops, tunnelling, the film's own motion and any change in the film on heating. It's therefore uncertain by a power of ten at best, and by many where the barrier is high, the film is cold or the cells differ.", "median_log10_of_mol_per_m_s_Pa": {"25 °C": {"r²SCAN+rVV10": -27.0, "rev-vdW-DF2": -28.1, "PBE0-D3(BJ)": -26.5, "r²SCAN": -28.8}, "200 °C": {"r²SCAN+rVV10": -21.9, "rev-vdW-DF2": -22.5, "PBE0-D3(BJ)": -21.5, "r²SCAN": -23.0}, "400 °C": {"r²SCAN+rVV10": -19.2, "rev-vdW-DF2": -19.7, "PBE0-D3(BJ)": -19.0, "r²SCAN": -20.0}, "900 °C": {"r²SCAN+rVV10": -16.5, "rev-vdW-DF2": -16.8, "PBE0-D3(BJ)": -16.4, "r²SCAN": -17.0}}, "r²SCAN+rVV10's_in_each_cell": {"25 °C": [-33.5, -22.5, -27.0, -25.7, -27.0], "200 °C": [-26.2, -19.0, -21.9, -21.0, -22.0], "400 °C": [-22.4, -17.2, -19.2, -18.7, -19.4], "900 °C": [-18.6, -15.2, -16.5, -16.2, -16.7]}}, "by_cell": {"cell 1": {"search": "The potential tried 74 windows and relaxed 41 hops among 32 sites, in 27,477 force calls. The path repeats after 11.4 Å. DFT was run at 1 of its 7 tops, and at 6 of rival paths.", "highest_top": {"energy_above_the_free_gas_eV": {"r²SCAN+rVV10": 1.05, "rev-vdW-DF2": 1.13, "PBE0-D3(BJ)": 0.98, "r²SCAN": 1.14}, "r²SCAN+rVV10": {"it_is": "a converged saddle", "zero-point_energy_above_the_free_gas's_eV": 0.18, "gas's_wavenumbers_per_cm": [370, 720, 820, 930, 4520], "gas's_bonds_Å": [0.733], "nearest_contacts_Å": "H···O 2.06, H···O 2.16, H···O 2.20, H···O 2.41, H···O 2.43, H···Si 2.53", "gas's_Bader_charge": 0.01, "from_its_centre_to_the_untouched_film's_nearest_atom_Å": 1.85, "film's_largest_move_Å": "O 0.38", "film's_strain_energy_eV": 0.27, "film's_bonds_changed": "none", "gas's_atoms_from_its_centre_Å": "H -0.27 -0.22 0.12; H 0.27 0.22 -0.12", "film's_atoms_within_4_Å_of_that_centre": "O -2.01 0.82 -0.21; O 1.21 -1.50 -1.10; O 0.41 1.51 1.60; O 2.05 -0.52 1.32; Si 0.98 0.16 2.31; O -1.29 -0.88 -1.98; Si 2.00 -1.78 0.28; Si -1.92 0.61 -1.81; O -0.18 -0.95 2.60; Si 0.11 -1.64 -2.27; O -0.94 1.71 -2.47; Si -2.92 1.75 0.72; O 1.38 -3.07 1.03; O 0.70 3.25 -1.19; Si -0.44 2.73 2.21; O -1.96 2.70 1.63; O 0.72 -1.11 -3.67"}}, "barrier_to_diffusion_eV": {"r²SCAN+rVV10": 1.11, "rev-vdW-DF2": 1.14, "PBE0-D3(BJ)": 1.04, "r²SCAN": 1.09}, "the_step_across_that_top_in_r²SCAN+rVV10": {"gas's_move_Å": 3.8, "film's_largest_move_Å": 0.3, "smallest_ring_found_that_the_gas_passes_through": "Si₆O₆", "top_above_the_minima_on_its_two_sides,_at_the_relaxations'_settings_eV": [0.84, 0.82]}}, "cell 2": {"search": "The potential tried 71 windows and relaxed 24 hops among 26 sites, in 17,329 force calls. The path repeats after 11.6 Å. DFT was run at 3 of its 5 tops, and at 0 of rival paths.", "highest_top": {"energy_above_the_free_gas_eV": {"r²SCAN+rVV10": 0.47, "rev-vdW-DF2": 0.56, "PBE0-D3(BJ)": 0.43, "r²SCAN": 0.56}, "r²SCAN+rVV10": {"it_is": "a converged saddle", "zero-point_energy_above_the_free_gas's_eV": 0.13, "gas's_wavenumbers_per_cm": [160, 430, 550, 810, 4470], "gas's_bonds_Å": [0.738], "nearest_contacts_Å": "H···O 2.19, H···O 2.22, H···O 2.41, H···O 2.57, H···O 2.64, H···Si 2.65", "gas's_Bader_charge": 0.0, "from_its_centre_to_the_untouched_film's_nearest_atom_Å": 2.13, "film's_largest_move_Å": "O 0.25", "film's_strain_energy_eV": 0.15, "film's_bonds_changed": "none", "gas's_atoms_from_its_centre_Å": "H 0.26 0.20 0.16; H -0.26 -0.20 -0.16", "film's_atoms_within_4_Å_of_that_centre": "O -2.10 1.05 -0.29; O 2.24 -0.73 0.18; O 0.08 -2.17 1.18; Si -1.12 2.29 -0.69; O 0.01 1.94 -1.80; O -0.07 2.73 0.45; Si 1.71 -1.99 1.02; O 2.42 0.86 -1.87; Si 1.64 2.25 -1.79; O -2.56 -0.24 2.13; Si -3.11 0.77 0.94; Si 3.19 -0.26 -1.04; O 0.67 2.36 2.82; O 2.29 -1.78 2.54; Si -0.43 -3.06 2.45; Si 0.27 3.52 1.76"}}, "barrier_to_diffusion_eV": {"r²SCAN+rVV10": 0.62, "rev-vdW-DF2": 0.72, "PBE0-D3(BJ)": 0.59, "r²SCAN": 0.61}, "the_step_across_that_top_in_r²SCAN+rVV10": {"gas's_move_Å": 4.5, "film's_largest_move_Å": 0.2, "smallest_ring_found_that_the_gas_passes_through": "Si₁₀O₁₀", "top_above_the_minima_on_its_two_sides,_at_the_relaxations'_settings_eV": [0.63, 0.4]}}, "cell 3": {"search": "The potential tried 72 windows and relaxed 28 hops among 29 sites, in 23,042 force calls. The path repeats after 11.6 Å. DFT was run at 1 of its 6 tops, and at 1 of rival paths.", "highest_top": {"energy_above_the_free_gas_eV": {"r²SCAN+rVV10": 0.71, "rev-vdW-DF2": 0.78, "PBE0-D3(BJ)": 0.68, "r²SCAN": 0.82}, "r²SCAN+rVV10": {"it_is": "a converged saddle", "zero-point_energy_above_the_free_gas's_eV": 0.14, "gas's_wavenumbers_per_cm": [200, 450, 610, 900, 4490], "gas's_bonds_Å": [0.736], "nearest_contacts_Å": "H···O 2.16, H···O 2.22, H···O 2.23, H···O 2.27, H···Si 2.62, H···Si 2.66", "gas's_Bader_charge": 0.0, "from_its_centre_to_the_untouched_film's_nearest_atom_Å": 1.84, "film's_largest_move_Å": "O 0.41", "film's_strain_energy_eV": 0.28, "film's_bonds_changed": "none", "gas's_atoms_from_its_centre_Å": "H 0.28 0.04 -0.23; H -0.28 -0.04 0.23", "film's_atoms_within_4_Å_of_that_centre": "O 1.04 1.90 0.58; O -1.13 -2.06 -0.11; O -0.05 -0.71 -2.34; O -1.23 -0.79 2.10; Si -0.47 -2.09 -1.57; Si -0.38 2.65 0.57; Si -0.96 -2.29 1.49; O -1.46 2.01 1.56; O -1.05 2.60 -0.91; O 3.08 0.31 0.07; Si 2.63 1.70 0.76; O 0.93 -2.85 -1.31; O 0.47 -2.86 1.97; O -2.19 0.95 -2.75; O -3.57 0.88 0.47; Si 1.03 -0.63 -3.58; Si -1.59 2.44 -2.43; Si -1.32 -0.41 3.68; Si -3.06 1.91 1.61"}}, "barrier_to_diffusion_eV": {"r²SCAN+rVV10": 0.81, "rev-vdW-DF2": 0.85, "PBE0-D3(BJ)": 0.79, "r²SCAN": 0.81}, "the_step_across_that_top_in_r²SCAN+rVV10": {"gas's_move_Å": 6.3, "film's_largest_move_Å": 0.2, "smallest_ring_found_that_the_gas_passes_through": "Si₉O₉", "larger_ring_found_around_the_gas_at_the_top": "Si₁₀O₁₀", "top_above_the_minima_on_its_two_sides,_at_the_relaxations'_settings_eV": [0.33, 0.81]}}, "cell 4": {"search": "The potential tried 74 windows and relaxed 60 hops among 34 sites, in 35,586 force calls. The path repeats after 11.7 Å. DFT was run at 2 of its 6 tops, and at 6 of rival paths.", "highest_top": {"energy_above_the_free_gas_eV": {"r²SCAN+rVV10": 0.64, "rev-vdW-DF2": 0.86, "PBE0-D3(BJ)": 0.55, "r²SCAN": 0.72}, "r²SCAN+rVV10": {"it_is": "a converged saddle", "zero-point_energy_above_the_free_gas's_eV": 0.14, "gas's_wavenumbers_per_cm": [190, 490, 640, 850, 4480], "gas's_bonds_Å": [0.737], "nearest_contacts_Å": "H···O 2.18, H···O 2.22, H···O 2.24, H···O 2.42, H···Si 2.43, H···O 2.46", "gas's_Bader_charge": 0.0, "from_its_centre_to_the_untouched_film's_nearest_atom_Å": 1.92, "film's_largest_move_Å": "O 1.01", "film's_strain_energy_eV": 0.24, "part_of_that_which_stays_once_the_film_is_relaxed_without_the_gas_eV": 0.08, "film's_bonds_changed": "none", "gas's_atoms_from_its_centre_Å": "H 0.14 -0.13 0.31; H -0.14 0.13 -0.31", "film's_atoms_within_4_Å_of_that_centre": "O 0.94 -2.07 -0.28; Si -0.05 2.18 1.07; O 0.94 1.19 1.94; O -1.59 1.73 0.79; O -1.60 1.03 -1.73; O 0.66 2.45 -0.37; O -0.65 -1.31 -2.23; Si -2.54 1.28 -0.44; Si 0.67 -2.13 -1.87; Si 0.70 -2.69 1.18; O 1.21 -1.69 2.36; Si -1.51 -0.12 -2.85; O -3.35 -0.03 0.03; O 2.31 1.28 -2.20; O -0.87 -3.04 1.44; Si 1.80 2.65 -1.49; O 1.95 -1.65 -2.71; Si 2.45 1.54 2.45"}}, "barrier_to_diffusion_eV": {"r²SCAN+rVV10": 0.77, "rev-vdW-DF2": 1.0, "PBE0-D3(BJ)": 0.7, "r²SCAN": 0.76}, "the_step_across_that_top_in_r²SCAN+rVV10": {"gas's_move_Å": 2.7, "film's_largest_move_Å": 0.4, "smallest_ring_found_that_the_gas_passes_through": "Si₈O₈", "top_above_the_minima_on_its_two_sides,_at_the_relaxations'_settings_eV": [0.36, 0.08]}}, "cell 5": {"search": "The potential tried 73 windows and relaxed 41 hops among 29 sites, in 28,168 force calls. The path repeats after 11.9 Å. DFT was run at 5 of its 5 tops, and at 0 of rival paths.", "highest_top": {"energy_above_the_free_gas_eV": {"r²SCAN+rVV10": 0.69, "rev-vdW-DF2": 0.7, "PBE0-D3(BJ)": 0.68, "r²SCAN": 0.8}, "r²SCAN+rVV10": {"it_is": "a converged saddle", "zero-point_energy_above_the_free_gas's_eV": 0.16, "gas's_wavenumbers_per_cm": [360, 580, 630, 870, 4490], "gas's_bonds_Å": [0.736], "nearest_contacts_Å": "H···O 2.25, H···O 2.31, H···O 2.33, H···O 2.35, H···O 2.46, H···Si 2.56", "gas's_Bader_charge": 0.01, "from_its_centre_to_the_untouched_film's_nearest_atom_Å": 1.82, "film's_largest_move_Å": "O 0.51", "film's_strain_energy_eV": 0.22, "film's_bonds_changed": "none", "gas's_atoms_from_its_centre_Å": "H -0.17 -0.24 0.22; H 0.17 0.24 -0.22", "film's_atoms_within_4_Å_of_that_centre": "O -0.43 1.58 1.65; O -0.14 -1.23 -1.97; O 1.15 -2.19 0.24; O -0.33 2.37 -0.76; O 1.63 -0.29 1.90; Si 1.15 1.26 1.91; O -2.23 0.24 -1.34; Si 1.10 -2.08 -1.40; Si -1.24 -0.22 -2.52; O 2.01 2.00 0.76; Si -0.94 2.76 0.67; Si 2.16 -1.75 1.45; O -1.41 -1.31 2.74; O -0.63 1.19 -3.08; O 2.36 -1.38 -2.13; Si -0.83 2.58 -2.26; O 3.67 0.27 -0.68; O -2.29 -2.91 0.81; O -2.55 2.78 0.67; Si 3.47 1.66 0.13; Si -3.77 -0.21 -1.12"}}, "barrier_to_diffusion_eV": {"r²SCAN+rVV10": 0.79, "rev-vdW-DF2": 0.77, "PBE0-D3(BJ)": 0.79, "r²SCAN": 0.79}, "the_step_across_that_top_in_r²SCAN+rVV10": {"gas's_move_Å": 4.3, "film's_largest_move_Å": 0.4, "smallest_ring_found_that_the_gas_passes_through": "Si₆O₆", "top_above_the_minima_on_its_two_sides,_at_the_relaxations'_settings_eV": [0.39, 0.3]}}}, "run_times": ["r²SCAN+rVV10 relaxation and vibrations of the free gas, in VASP (2 atoms): 198 s on 16 vCPUs (AMD EPYC).", "single points in r²SCAN+rVV10, then rev-vdW-DF2, then r²SCAN, then PBE0-D3(BJ), in VASP, 16 runs (2 to 122 atoms): 162 to 1,918 s each on 16 vCPUs (AMD EPYC, Intel Xeon).", "r²SCAN+rVV10 relaxation of the film alone, in VASP, 9 runs (120 atoms): 204 to 468 s each on 16 vCPUs (AMD EPYC, Intel Xeon).", "the search for sites and paths with the learned potential PET-MAD-S 1.6, 5 runs (122 atoms): 4,272 to 7,768 s each on 16 vCPUs (AMD EPYC).", "r²SCAN+rVV10 relaxation of the gas at a site, in VASP, 20 runs (122 atoms): 153 to 463 s each on 16 vCPUs (AMD EPYC, Intel Xeon).", "r²SCAN+rVV10 search for the saddle at a top, in VASP, 25 runs (122 atoms): 304 to 799 s each on 16 vCPUs (AMD EPYC, Intel Xeon).", "r²SCAN+rVV10 relaxations from both sides of the highest top, in VASP, 5 runs (122 atoms): 814 to 1,651 s each on 16 vCPUs (AMD EPYC).", "single points in r²SCAN+rVV10, in VASP, 10 runs (120 atoms): 217 to 469 s each on 16 vCPUs (AMD EPYC, Intel Xeon).", "r²SCAN+rVV10 vibrations of the gas in the held film, in VASP, 10 runs (122 atoms): 499 to 963 s each on 16 vCPUs (AMD EPYC, Intel Xeon)."]}